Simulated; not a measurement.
{"series": "Core levels after adsorption of AcOH on monoclinic ZrO₂(-111)", "what_changes": "how the surface is ended", "about": "These values are gathered from the members' own records, and the series may have further members that aren't given here. A pair of members is compared in the methods that have both. The methods disagree on it if two put it in opposite orders, each by more than any stated margin, and it's otherwise too close to tell if one is within that margin. Signs are counted likewise. A percentage is null where the mean size is within the margin. Agreement between methods doesn't show that they're right.", "quantities": [{"quantity": "O 1s binding energy from the clean face's vacuum level, in eV", "methods_and_checks": ["Plane-wave PAW DFT in VASP 6.6.1, as the difference of total energies with and without a core hole, corrected on a surface for the hole's periodic images. Each functional takes the same structure, which r²SCAN+rVV10 in our DFT code relaxed, mostly from a learned potential's proposal. Each element's binding energies are tied to one measured line, so the functionals' agreement on their size shows little, and it's their changes between members that test them. The runs have a frozen core, and on our test molecules r²SCAN's 2p shifts of Al, Si, P and S were on average 6 to 7% larger than all-electron PySCF's, by up to 0.6 eV, and some metals' were off by as large a share or more. A small shift whose initial- and final-state parts nearly cancel can be off by a larger one. A member with unlike atoms of an element gives the sort that its note names. Unless the quantity names an element, that atom can be of another element from one member to the next, as the one that binds comes first. Outside metals each face has its own zero, its vacuum level, so a change of binding energy between faces includes that of their potentials, and spectra wouldn't show it as it stands. Members can differ in their site and coverage, and their own records have the known errors."], "members": [{"member": "bare monoclinic ZrO₂(-111)", "note": "1s of O in AcOH, bonded to C, and to Zr of the surface; its sort is unchecked against measurements", "r²SCAN": 536.33, "HSE06": 536.33, "PBEsol": 536.43}, {"member": "hydroxylated monoclinic ZrO₂(-111), with 4.5 bridging OH per nm²", "note": "1s of O in AcOH, bonded to C, and to Zr of the surface; its sort is unchecked against measurements", "r²SCAN": 536.84, "HSE06": 536.82, "PBEsol": 536.88}], "agreement": {"margin": 0.1, "all methods": {"on_each_member's_sign": {"agree": 2, "disagree": 0}, "on_each_pair's_order": {"agree": 1, "disagree": 0}}, "HSE06 against r²SCAN": {"on_each_member's_sign": {"agree": 2, "disagree": 0}, "on_each_pair's_order": {"agree": 1, "disagree": 0}, "mean_difference": -0.01, "mean_absolute_difference_as_percent_of_the_mean_size": 0.0, "mean_absolute_difference_in_changes_between_members_as_percent_of_their_mean_size": 3.9}, "PBEsol against r²SCAN": {"on_each_member's_sign": {"agree": 2, "disagree": 0}, "on_each_pair's_order": {"agree": 1, "disagree": 0}, "mean_difference": 0.07, "mean_absolute_difference_as_percent_of_the_mean_size": 0.0, "mean_absolute_difference_in_changes_between_members_as_percent_of_their_mean_size": 11.8}}}, {"quantity": "shift from free AcOH's O bonded to C, in eV", "methods_and_checks": ["Plane-wave PAW DFT in VASP 6.6.1, as the difference of total energies with and without a core hole, corrected on a surface for the hole's periodic images. Each functional takes the same structure, which r²SCAN+rVV10 in our DFT code relaxed, mostly from a learned potential's proposal. Each element's binding energies are tied to one measured line, so the functionals' agreement on their size shows little, and it's their changes between members that test them. The runs have a frozen core, and on our test molecules r²SCAN's 2p shifts of Al, Si, P and S were on average 6 to 7% larger than all-electron PySCF's, by up to 0.6 eV, and some metals' were off by as large a share or more. A small shift whose initial- and final-state parts nearly cancel can be off by a larger one. A member with unlike atoms of an element gives the sort that its note names. Unless the quantity names an element, that atom can be of another element from one member to the next, as the one that binds comes first. Outside metals each face has its own zero, its vacuum level, so a change of binding energy between faces includes that of their potentials, and spectra wouldn't show it as it stands. Members can differ in their site and coverage, and their own records have the known errors."], "members": [{"member": "bare monoclinic ZrO₂(-111)", "note": "1s of O in AcOH, bonded to C, and to Zr of the surface; counted from free AcOH's O bonded to C; its sort is unchecked against measurements", "HSE06": -1.87, "PBEsol": -1.83}, {"member": "hydroxylated monoclinic ZrO₂(-111), with 4.5 bridging OH per nm²", "note": "1s of O in AcOH, bonded to C, and to Zr of the surface; counted from free AcOH's O bonded to C; its sort is unchecked against measurements", "r²SCAN": -1.35, "HSE06": -1.37, "PBEsol": -1.38}]}, {"quantity": "C 1s binding energy from the clean face's vacuum level, in eV", "methods_and_checks": ["Plane-wave PAW DFT in VASP 6.6.1, as the difference of total energies with and without a core hole, corrected on a surface for the hole's periodic images. Each functional takes the same structure, which r²SCAN+rVV10 in our DFT code relaxed, mostly from a learned potential's proposal. Each element's binding energies are tied to one measured line, so the functionals' agreement on their size shows little, and it's their changes between members that test them. The runs have a frozen core, and on our test molecules r²SCAN's 2p shifts of Al, Si, P and S were on average 6 to 7% larger than all-electron PySCF's, by up to 0.6 eV, and some metals' were off by as large a share or more. A small shift whose initial- and final-state parts nearly cancel can be off by a larger one. A member with unlike atoms of an element gives the sort that its note names. Unless the quantity names an element, that atom can be of another element from one member to the next, as the one that binds comes first. Outside metals each face has its own zero, its vacuum level, so a change of binding energy between faces includes that of their potentials, and spectra wouldn't show it as it stands. Members can differ in their site and coverage, and their own records have the known errors."], "members": [{"member": "bare monoclinic ZrO₂(-111)", "note": "1s of C in AcOH, bonded to 2 O and C, and to O of the surface; its sort is unchecked against measurements", "r²SCAN": 294.45, "HSE06": 294.65, "PBEsol": 294.39}, {"member": "hydroxylated monoclinic ZrO₂(-111), with 4.5 bridging OH per nm²", "note": "1s of C in AcOH, bonded to 2 O and C; its own record has a doubt; its sort is unchecked against measurements. Its energy was slow to settle, probably as electrons drifted into a level that the hole pulls down, so every functional's value may include some or all of that transfer.", "r²SCAN": 293.76, "HSE06": 294.08, "PBEsol": 293.59}], "agreement": {"margin": 0.1, "all methods": {"on_each_member's_sign": {"agree": 2, "disagree": 0}, "on_each_pair's_order": {"agree": 1, "disagree": 0}}, "HSE06 against r²SCAN": {"on_each_member's_sign": {"agree": 2, "disagree": 0}, "on_each_pair's_order": {"agree": 1, "disagree": 0}, "mean_difference": 0.26, "mean_absolute_difference_as_percent_of_the_mean_size": 0.1, "mean_absolute_difference_in_changes_between_members_as_percent_of_their_mean_size": 17.4}, "PBEsol against r²SCAN": {"on_each_member's_sign": {"agree": 2, "disagree": 0}, "on_each_pair's_order": {"agree": 1, "disagree": 0}, "mean_difference": -0.115, "mean_absolute_difference_as_percent_of_the_mean_size": 0.0, "mean_absolute_difference_in_changes_between_members_as_percent_of_their_mean_size": 15.9}}}, {"quantity": "shift from free AcOH's C bonded to 2 O and C, in eV", "methods_and_checks": ["Plane-wave PAW DFT in VASP 6.6.1, as the difference of total energies with and without a core hole, corrected on a surface for the hole's periodic images. Each functional takes the same structure, which r²SCAN+rVV10 in our DFT code relaxed, mostly from a learned potential's proposal. Each element's binding energies are tied to one measured line, so the functionals' agreement on their size shows little, and it's their changes between members that test them. The runs have a frozen core, and on our test molecules r²SCAN's 2p shifts of Al, Si, P and S were on average 6 to 7% larger than all-electron PySCF's, by up to 0.6 eV, and some metals' were off by as large a share or more. A small shift whose initial- and final-state parts nearly cancel can be off by a larger one. A member with unlike atoms of an element gives the sort that its note names. Unless the quantity names an element, that atom can be of another element from one member to the next, as the one that binds comes first. Outside metals each face has its own zero, its vacuum level, so a change of binding energy between faces includes that of their potentials, and spectra wouldn't show it as it stands. Members can differ in their site and coverage, and their own records have the known errors."], "members": [{"member": "bare monoclinic ZrO₂(-111)", "note": "1s of C in AcOH, bonded to 2 O and C, and to O of the surface; counted from free AcOH's C bonded to 2 O and C; its sort is unchecked against measurements", "r²SCAN": -0.81, "HSE06": -0.83, "PBEsol": -0.78}, {"member": "hydroxylated monoclinic ZrO₂(-111), with 4.5 bridging OH per nm²", "note": "1s of C in AcOH, bonded to 2 O and C; counted from free AcOH's C bonded to 2 O and C; its own record has a doubt; its sort is unchecked against measurements. Its energy was slow to settle, probably as electrons drifted into a level that the hole pulls down, so every functional's value may include some or all of that transfer.", "r²SCAN": -1.5, "HSE06": -1.4, "PBEsol": -1.58}], "agreement": {"margin": 0.1, "all methods": {"on_each_member's_sign": {"agree": 2, "disagree": 0}, "on_each_pair's_order": {"agree": 1, "disagree": 0}}, "HSE06 against r²SCAN": {"on_each_member's_sign": {"agree": 2, "disagree": 0}, "on_each_pair's_order": {"agree": 1, "disagree": 0}, "mean_difference": 0.04, "mean_absolute_difference_as_percent_of_the_mean_size": 5.2, "mean_absolute_difference_in_changes_between_members_as_percent_of_their_mean_size": 17.4}, "PBEsol against r²SCAN": {"on_each_member's_sign": {"agree": 2, "disagree": 0}, "on_each_pair's_order": {"agree": 1, "disagree": 0}, "mean_difference": -0.025, "mean_absolute_difference_as_percent_of_the_mean_size": 4.8, "mean_absolute_difference_in_changes_between_members_as_percent_of_their_mean_size": 15.9}}}, {"quantity": "shift from free AcOH's O bonded to H and C, in eV", "methods_and_checks": ["Plane-wave PAW DFT in VASP 6.6.1, as the difference of total energies with and without a core hole, corrected on a surface for the hole's periodic images. Each functional takes the same structure, which r²SCAN+rVV10 in our DFT code relaxed, mostly from a learned potential's proposal. Each element's binding energies are tied to one measured line, so the functionals' agreement on their size shows little, and it's their changes between members that test them. The runs have a frozen core, and on our test molecules r²SCAN's 2p shifts of Al, Si, P and S were on average 6 to 7% larger than all-electron PySCF's, by up to 0.6 eV, and some metals' were off by as large a share or more. A small shift whose initial- and final-state parts nearly cancel can be off by a larger one. A member with unlike atoms of an element gives the sort that its note names. Unless the quantity names an element, that atom can be of another element from one member to the next, as the one that binds comes first. Outside metals each face has its own zero, its vacuum level, so a change of binding energy between faces includes that of their potentials, and spectra wouldn't show it as it stands. Members can differ in their site and coverage, and their own records have the known errors."], "members": [{"member": "bare monoclinic ZrO₂(-111)", "note": "1s of O in AcOH, bonded to H and C, and to Zr of the surface; counted from free AcOH's O bonded to H and C; its sort is unchecked against measurements", "r²SCAN": -1.74, "HSE06": -1.71, "PBEsol": -1.72}, {"member": "hydroxylated monoclinic ZrO₂(-111), with 4.5 bridging OH per nm²", "note": "1s of O in AcOH, bonded to H and C; counted from free AcOH's O bonded to H and C; its sort is unchecked against measurements", "r²SCAN": -2.52, "HSE06": -2.54, "PBEsol": -2.53}], "agreement": {"margin": 0.1, "all methods": {"on_each_member's_sign": {"agree": 2, "disagree": 0}, "on_each_pair's_order": {"agree": 1, "disagree": 0}}, "HSE06 against r²SCAN": {"on_each_member's_sign": {"agree": 2, "disagree": 0}, "on_each_pair's_order": {"agree": 1, "disagree": 0}, "mean_difference": 0.005, "mean_absolute_difference_as_percent_of_the_mean_size": 1.2, "mean_absolute_difference_in_changes_between_members_as_percent_of_their_mean_size": 6.4}, "PBEsol against r²SCAN": {"on_each_member's_sign": {"agree": 2, "disagree": 0}, "on_each_pair's_order": {"agree": 1, "disagree": 0}, "mean_difference": 0.005, "mean_absolute_difference_as_percent_of_the_mean_size": 0.7, "mean_absolute_difference_in_changes_between_members_as_percent_of_their_mean_size": 3.8}}}, {"quantity": "shift from free AcOH's C bonded to 3 H and C, in eV", "methods_and_checks": ["Plane-wave PAW DFT in VASP 6.6.1, as the difference of total energies with and without a core hole, corrected on a surface for the hole's periodic images. Each functional takes the same structure, which r²SCAN+rVV10 in our DFT code relaxed, mostly from a learned potential's proposal. Each element's binding energies are tied to one measured line, so the functionals' agreement on their size shows little, and it's their changes between members that test them. The runs have a frozen core, and on our test molecules r²SCAN's 2p shifts of Al, Si, P and S were on average 6 to 7% larger than all-electron PySCF's, by up to 0.6 eV, and some metals' were off by as large a share or more. A small shift whose initial- and final-state parts nearly cancel can be off by a larger one. A member with unlike atoms of an element gives the sort that its note names. Unless the quantity names an element, that atom can be of another element from one member to the next, as the one that binds comes first. Outside metals each face has its own zero, its vacuum level, so a change of binding energy between faces includes that of their potentials, and spectra wouldn't show it as it stands. Members can differ in their site and coverage, and their own records have the known errors."], "members": [{"member": "bare monoclinic ZrO₂(-111)", "note": "1s of C in AcOH, bonded to 3 H and C; counted from free AcOH's C bonded to 3 H and C; its sort is unchecked against measurements", "r²SCAN": -1.33, "HSE06": -1.34, "PBEsol": -1.34}, {"member": "hydroxylated monoclinic ZrO₂(-111), with 4.5 bridging OH per nm²", "note": "1s of C in AcOH, bonded to 3 H and C; counted from free AcOH's C bonded to 3 H and C; its sort is unchecked against measurements", "r²SCAN": -1.31, "HSE06": -1.28, "PBEsol": -1.34}], "agreement": {"margin": 0.1, "all methods": {"on_each_member's_sign": {"agree": 2, "disagree": 0}, "on_each_pair's_order": {"agree": 0, "disagree": 0, "too_close_to_tell": 1}}, "HSE06 against r²SCAN": {"on_each_member's_sign": {"agree": 2, "disagree": 0}, "on_each_pair's_order": {"agree": 0, "disagree": 0, "too_close_to_tell": 1}, "mean_difference": 0.01, "mean_absolute_difference_as_percent_of_the_mean_size": 1.5, "mean_absolute_difference_in_changes_between_members_as_percent_of_their_mean_size": null}, "PBEsol against r²SCAN": {"on_each_member's_sign": {"agree": 2, "disagree": 0}, "on_each_pair's_order": {"agree": 0, "disagree": 0, "too_close_to_tell": 1}, "mean_difference": -0.02, "mean_absolute_difference_as_percent_of_the_mean_size": 1.5, "mean_absolute_difference_in_changes_between_members_as_percent_of_their_mean_size": null}}}, {"quantity": "shift from the substrate's own line, of a surface atom that the species has changed, in eV", "methods_and_checks": ["Plane-wave PAW DFT in VASP 6.6.1, as the difference of total energies with and without a core hole, corrected on a surface for the hole's periodic images. Each functional takes the same structure, which r²SCAN+rVV10 in our DFT code relaxed, mostly from a learned potential's proposal. Each element's binding energies are tied to one measured line, so the functionals' agreement on their size shows little, and it's their changes between members that test them. The runs have a frozen core, and on our test molecules r²SCAN's 2p shifts of Al, Si, P and S were on average 6 to 7% larger than all-electron PySCF's, by up to 0.6 eV, and some metals' were off by as large a share or more. A small shift whose initial- and final-state parts nearly cancel can be off by a larger one. A member with unlike atoms of an element gives the sort that its note names. Unless the quantity names an element, that atom can be of another element from one member to the next, as the one that binds comes first. Outside metals each face has its own zero, its vacuum level, so a change of binding energy between faces includes that of their potentials, and spectra wouldn't show it as it stands. Members can differ in their site and coverage, and their own records have the known errors."], "members": [{"member": "bare monoclinic ZrO₂(-111)", "note": "3d5/2 of surface Zr bonded to 6 O, and to O of the species; its sort is unchecked against measurements", "r²SCAN": -0.09, "HSE06": -0.09, "PBEsol": -0.09}, {"member": "hydroxylated monoclinic ZrO₂(-111), with 4.5 bridging OH per nm²", "note": "3d5/2 of surface Zr bonded to 6 O, and to O of the species; its sort is unchecked against measurements", "r²SCAN": 0.1, "HSE06": 0.11, "PBEsol": 0.11}], "agreement": {"margin": 0.1, "all methods": {"on_each_member's_sign": {"agree": 0, "disagree": 0, "too_close_to_tell": 2}, "on_each_pair's_order": {"agree": 1, "disagree": 0}}, "HSE06 against r²SCAN": {"on_each_member's_sign": {"agree": 0, "disagree": 0, "too_close_to_tell": 2}, "on_each_pair's_order": {"agree": 1, "disagree": 0}, "mean_difference": 0.005, "mean_absolute_difference_as_percent_of_the_mean_size": null, "mean_absolute_difference_in_changes_between_members_as_percent_of_their_mean_size": 5.3}, "PBEsol against r²SCAN": {"on_each_member's_sign": {"agree": 0, "disagree": 0, "too_close_to_tell": 2}, "on_each_pair's_order": {"agree": 1, "disagree": 0}, "mean_difference": 0.005, "mean_absolute_difference_as_percent_of_the_mean_size": null, "mean_absolute_difference_in_changes_between_members_as_percent_of_their_mean_size": 5.3}}}]}